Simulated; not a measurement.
{"formula": "C10H10AgClN4O4S", "space_group": "P2_12_12", "property": "refractive index and optical absorption", "method": {"name": "r²SCAN+rVV10 by independent particles, moved to HSE06's gap, without excitons, local fields, phonons or spin–orbit coupling", "program": "dft", "known_error": "In our tests on 54 crystals with direct gaps over 1.2 eV, it missed the refractive index measured below the gap by 3% on average, while Abbe numbers were about a quarter too high, and absorption near the edge was often only half the measured."}, "notes": ["Local fields would lower the index and the absorption most for light polarised perpendicular to its layers. In our tests on four layered semiconductors, that index less the one within the layers was 0.2 to 0.6 too high, so a large birefringence may be half the real one, and a small one many times too small or of the wrong sign.", "The onsets share the error of HSE06's gap. In our tests on 80 compounds of Cu or Ag, HSE06 missed the measured gap by 0.35 eV on average, and was usually too narrow.", "Coordinates of k are in the reciprocal axes of the conventional cell.", "The remaining notes are on the crystal's structure and ground state.", "r²SCAN+rVV10 puts Cu's and Ag's filled d levels too high, so such a compound's gap is typically 0.6 to 1.1 eV too narrow, and can close."], "caution": "Some of these results are doubtful; see the notes after them.", "structure": {"cell": {"a": 7.539, "b": 8.615, "c": 10.06}, "sites": [["Ag", "2a", 0, 0, -0.0116], ["C", "4c", 0.0379, 0.22, 0.2552], ["C", "4c", 0.1236, 0.3311, 0.3304], ["C", "4c", 0.1738, 0.0646, 0.6648], ["C", "4c", 0.1701, 0.3127, 0.0684], ["C", "4c", 0.2335, 0.4357, 0.2645], ["O", "4c", -0.0372, 0.3665, 0.8038], ["O", "4c", 0.153, 0.4675, 0.6372], ["N", "4c", 0.0603, 0.2107, 0.1231], ["N", "4c", 0.2431, 0.9248, 0.8675], ["H", "4c", 0.0533, 0.8624, 0.2999], ["H", "4c", 0.105, 0.3388, 0.4371], ["H", "4c", 0.1213, 0.1499, 0.7348], ["H", "4c", 0.19, 0.3054, 0.962], ["H", "4c", 0.2345, 0.6231, 0.4028], ["S", "2a", 0, 0, 0.553], ["Cl", "2b", 0, 0.5, 0.7206]], "relaxed_in": "r²SCAN+rVV10", "starting_structure": "a measured one from the Crystallography Open Database"}, "values": {"refractive_index_at_long_wavelengths": 1.78, "electronic_permittivity": 3.18, "refractive_index_at_589_nm": 1.82, "refractive_index_at_589_nm_by_polarisation": {"along a": 1.8, "along b": 1.79, "along c": 1.88}, "birefringence_at_long_wavelengths": 0.083, "birefringence_at_589_nm": 0.087, "abbe_number": 25, "onset_of_direct_absorption_at_1_per_μm_eV": 4.04, "onset_above_band_gap_eV": 0.05, "onset_of_direct_absorption_at_10_per_μm_eV": 4.26, "direct_absorption_at_589_nm_per_μm": 0, "efficiency_of_an_ideal_solar_cell_0.5_μm_thick_by_direct_absorption_percent": 0.0}, "ground_state": {"method": "r²SCAN+rVV10", "program": "dft", "energy_above_hull_meV_per_atom": 517, "magnetic_order": "none"}, "notes_on_the_results": {"notes": ["Every transition is moved up by 1.10 eV, which makes the least direct gap 4.04 eV, as in HSE06. The band gap in HSE06 is 3.99 eV, and without phonons nothing is absorbed between the two.", "The transition across r²SCAN+rVV10's least direct gap, at the zone-boundary point k = (0.5, 0.5, 0), is weak: its Kane energy 2|p|²/m is 0.07 eV, as a mean over polarisations (0.05 along a, 0.15 along b and 0.00 along c). Several states lie at each end, and the Kane energy is summed over those at one end. The first transition at that point whose mean Kane energy is 1 eV or more lies 1.58 eV higher.", "The polarisations' onsets lie close together: their spread, from where one reaches 1 per μm to where all do, is 0.01 eV.", "Up to 11 eV, the mean ε₂, smoothed by 0.1 eV, has 6 peaks, of which the lowest in energy and the most prominent are 1.8 at 4.4 eV, 4.2 at 6.1 eV, 2.3 at 7.5 eV and 2.6 at 10.0 eV.", "Spin–orbit coupling, which is left out, narrows the band gap by 0.05 eV, and may move the onsets by as much.", "The remaining notes are on the crystal's structure and ground state.", "The crystal's relaxation moved far from the starting structure.", "Its volume ends 5% smaller than in the measured structure from which it began. The calculation leaves out thermal and zero-point expansion."]}, "run_times": {"this_property": ["HSE06 single point with band energies (62 atoms, 3×3×3 k-mesh, bands at 8 k-points): 53 s on 32 vCPUs (AMD EPYC).", "r²SCAN+rVV10 single point with independent-particle optics (62 atoms, 36 k-points, 281 bands, k·p interpolation between the k-points): 76 s on 16 vCPUs (AMD EPYC).", "r²SCAN+rVV10 single point with independent-particle optics (62 atoms, 36 k-points, 1 k-point for the optics, 88 empty bands): 38 s on 16 vCPUs (AMD EPYC).", "Together these used 59 vCPU-minutes."]}}